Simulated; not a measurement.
{"formula": "Mg2NiZn3", "space_group": "R-3m", "property": "optical response and colour of a metal", "method": {"name": "r²SCAN", "program": "dft", "known_error": "In our tests on 21 metals, its reflectance near 633 nm missed the measured one by 4 percentage points in the median, but by 19 to 28 in copper, TiN and AuAl₂, and in an earlier test by 38 in VN."}, "notes": ["The spectrum is that of independent particles, without local fields or spin–orbit coupling. The free electrons' damping isn't calculated, but taken as 0.1 eV. The transitions between bands are smeared by 0.1 eV, and their lifetimes, which would smooth peaks and dips, are left out.", "A reflectance is a flat surface's at normal incidence, and the colour is that of its mirror reflection in daylight. They and ε are means over polarisations. The film is free-standing and has that mean ε, and the sunlight is AM1.5G. The sphere is far smaller than the wavelength, and a value for a range is a mean over photon energy. The dip is the lowest clear local minimum from 390 to 750 nm, and its place is only rough.", "The lowest plasmon is taken as the first energy at which ε₁ rises through zero with an ε₂ under 2, or under 5 if that zero is sharp. The strongest peak of energy loss can lie far higher. Over 8 eV ε₁ often grazes zero, so the plasmon can be many eV wide, and another zero could have counted. Its energy hasn't been tested against measurement."], "structure": {"cell": {"a": 5.029, "c": 12.268}, "sites": [["Mg", "6c", 0, 0, 0.3714], ["Ni", "3a", 0, 0, 0], ["Zn", "9d", 0.5, 0, 0.5]], "relaxed_in": "r²SCAN", "starting_structure": "a calculated one from the Alexandria database"}, "values": {"unscreened_plasma_energy_of_free_electrons_eV": 5.7, "least_unscreened_plasma_energy_over_polarisations_eV": 5.34, "polarisation_of_plasmon_and_onset": "none, as they are those of the mean ε", "lowest_plasmon_eV": 12.79, "interband_onset_eV": null, "reflectance_percent": {"450 nm": 62, "550 nm": 65, "633 nm": 61, "650 nm": 61}, "permittivity_at_633_nm": {"ε1": -5.2, "ε2": 25}, "dip_in_reflectance": {"wavelength_nm": 620, "reflectance_percent": 61}, "interband_ε2": {"0.5 eV": 54, "0.75 eV": 41, "1 eV": 34, "1.25 eV": 33, "1.5 eV": 31, "2 eV": 25, "3 eV": 16, "5 eV": 4.3}, "plasmonic_quality_−ε1/ε2_at_633_nm": 0.21, "colour_CIELAB": {"L*": 84, "a*": -3, "b*": 0, "C*": 3}, "sunlight_absorbed_by_an_opaque_piece_percent": 33, "daylight_through_a_10_nm_film_percent": 16, "width_of_hyperbolic_range_eV": 0.0, "absorption_of_a_small_sphere_in_water_um2_per_um3": {"400 to 700 nm": 12, "700 to 1350 nm": 4.2}, "mean_interband_ε2_from_800_to_2500_nm": 37}, "ground_state": {"method": "r²SCAN", "program": "dft", "energy_above_hull_meV_per_atom": 0, "magnetic_order": "none"}, "notes_on_the_results": {"notes": ["The free electrons' plasma energy is 5.70 eV (5.9 across c and 5.3 along c). With the transitions between bands, the lowest plasmon lies at 12.79 eV, where the mean ε₁ rises through zero and ε₂, with the free electrons' part, is 0.69.", "The mean ε₂ of the transitions between bands is already over 1 at 0.3 eV, the lowest energy that is looked at, so no onset is given. A clear window, in which it stays under 1 just above the plasmon, is looked for only where the plasmon lies under 5 eV.", "At 633 nm, depending on the polarisation, it reflects 59% across c and 64% along c, a contrast of 5 points.", "The absorption of a small sphere of it in water has no strong, clear peak between 0.5 and 5 eV, but rises to 91 μm² per μm³ by 5 eV. The sphere's plasmon needs ε₁ near −3.5 and a small ε₂."]}, "run_times": {"this_property": ["r²SCAN single point with independent-particle optics (6 atoms, 9×9×9 k-mesh, 71 bands, k·p interpolation between the k-points): 46 s on 4 vCPUs (AMD EPYC)."]}}